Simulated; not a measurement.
{"material": "amorphous SiO₂/largely crystalline HfO₂ with an oxide layer of 75% La and 25% Ba", "family": "dipole layers between amorphous silica and largely crystalline hafnia", "design": {"dopant": "La", "codopant": "Ba", "share": 25}, "added_cations_1e14_per_cm2": {"Ba": 1.81, "La": 5.44}, "method": "Learned potentials made this structure. NEP89 quenched the two films, and PET-MAD relaxed them, and then, with every mass set to 25 u, melted the middle of the stack at 5000 K, held it at 3200 K for 4.5 ps, cooled it to 1400 K in 9 ps and then to 100 K, and relaxed it. r²SCAN at 500 eV (PAW, Γ point, dipole correction) then relaxed it for up to 12 steps, towards 0.12 eV/Å. Atoms tagged 0 stayed where the potentials put them, and those tagged 2 moved as one body. The undoped stacks' and crystalline oxides' values were calculated beforehand in the DFT code, with the same PAW files. A threshold shift is the vacuum step of a blank, which is the same stack with a layer of HfO₂, less this stack's.", "check_against_measurements": "This method missed its check: for six elements, differences between mean shifts were 0.32 V off, where 0.25 was allowed and predicting no change gives 0.44. That supports a large change's direction, and not its size. The other quantities are unchecked. No measured shift was compared for Ba.", "limits": "There is no silicon channel, gate metal or fixed charge, and the layer was put at the interface by hand. The potentials have no explicit long-range electrostatics. PET-MAD's energies favour large dipoles more than r²SCAN's do, so it probably exaggerates differences between layers. The slab's free faces can set its gap. The melt's height is fixed by an assumed volume for each oxide, which the added thickness mostly repeats.", "note": "This is one small glass. Its step scatters from glass to glass by 0.6 to 1.2 V, depending on the layer, so only the mean of many is a prediction. A state's shares are as the DFT code divides it among the atoms, and another division would give other shares.", "zero_of_the_shifts": "The blank only adds HfO₂ to HfO₂, which should shift nothing, yet its vacuum step lies 0.26 ± 0.05 V from that of the stack with no layer, for an unknown cause. So the zero of these shifts is unsure by about that much, and those from the blank were mostly more negative than the measured ones.", "threshold_shift_of_all_cells_V": {"mean": -0.888, "standard_error": 0.074, "cells": 128, "mean_from_the_stack_with_no_layer": -0.624}, "r2SCAN": {"vacuum_step_hafnia_less_silica_eV": -0.498, "slab_gap_eV": 4.057, "highest_filled_state_shares": {"O": 0.95, "Si": 0.0, "Hf": 0.03, "La": 0.01, "Ba": 0.01}, "lowest_empty_state_shares": {"O": 0.41, "Si": 0.0, "Hf": 0.55, "La": 0.04, "Ba": 0.0}, "threshold_shift_V": -0.778, "largest_force_left_eV_per_angstrom": 1.73, "dopants": {"Ba": {"effective_coordination_number": 5.31, "oxygen_bond_angstrom": 2.68, "share_of_its_oxygens_on_Si": 0.7, "share_of_its_oxygens_on_Hf": 0.4}, "La": {"effective_coordination_number": 5.45, "oxygen_bond_angstrom": 2.447, "share_of_its_oxygens_on_Si": 0.43, "share_of_its_oxygens_on_Hf": 0.64}}, "Si_O_Si_bridges": 41, "oxygens_on_one_Si": 14, "O_O_bonds": 0}, "structure_from_the_learned_potentials": {"cell_angstrom": [10.5, 10.5, 30.0], "elements": "O O O O O O Si O Si Si Si O O O O O Si Si Si O O O O O O Si Si Si O O O Si O O O O Si O O O O Si O O O O Si Si O O Si Si O O Si O O O O O Si Si Si Si O O O Si O O O Si O O Hf O O Hf Hf Hf O O O Hf O O O O Hf O O O Hf O O Hf O O O O Hf O Hf O O Hf O O O O O O Hf Hf Hf O Hf Hf O O O Hf Hf O Hf O O O Hf O Hf O O O O O O O O Hf Hf O O Hf O O O La La O O Ba Ba La La O La La O O O O O", "tags": "0100011001001011101011011001110111101000011011110111000011000001101010102222111211211221221221212221112212222111221111111222111212112121212222111111111111111111111", "positions_angstrom": [[2.609, 7.785, 8.41], [7.161, 0.791, 13.48], [5.663, 5.964, 8.627], [4.306, 8.141, 6.462], [8.296, 1.01, 6.298], [7.319, 5.887, 15.024], [10.304, 2.391, 11.688], [8.242, 5.737, 7.622], [5.286, 4.387, 8.561], [7.024, 2.184, 16.366], [10.488, 8.053, 6.576], [6.395, 3.799, 7.551], [3.981, 2.758, 20.242], [2.153, 3.563, 5.842], [5.072, 3.674, 9.993], [1.173, 9.69, 9.676], [2.32, 3.585, 12.771], [8.825, 5.439, 6.135], [1.279, 8.114, 9.266], [3.838, 4.085, 7.899], [4.708, 1.122, 10.284], [3.742, 6.564, 11.419], [0.274, 1.742, 6.132], [9.044, 2.612, 12.682], [7.944, 2.699, 15.035], [6.728, 1.001, 6.628], [0.624, 3.317, 6.376], [7.522, 2.376, 13.415], [7.602, 7.156, 9.906], [9.18, 9.257, 10.125], [6.477, 1.127, 8.256], [5.724, 0.216, 9.396], [3.18, 4.844, 16.704], [6.702, 9.822, 10.323], [2.677, 3.768, 14.337], [6.797, 8.0, 7.646], [1.332, 3.651, 9.38], [1.538, 8.068, 6.058], [9.853, 0.628, 8.326], [2.889, 5.972, 6.386], [6.051, 10.086, 6.205], [2.362, 5.987, 10.947], [0.113, 3.41, 10.458], [4.785, 4.361, 5.482], [6.487, 3.376, 12.824], [2.078, 5.061, 9.641], [2.768, 5.211, 15.167], [10.215, 10.418, 9.744], [9.567, 6.902, 5.838], [1.805, 5.024, 12.194], [7.616, 7.222, 15.822], [7.786, 8.627, 10.652], [9.976, 4.324, 5.806], [4.895, 9.647, 8.526], [7.15, 6.618, 8.439], [6.222, 2.207, 5.645], [0.396, 9.649, 14.368], [1.305, 7.259, 10.664], [7.487, 4.775, 5.372], [0.604, 3.731, 7.93], [3.409, 4.463, 6.365], [5.507, 8.925, 7.208], [6.265, 3.812, 5.931], [3.956, 2.548, 10.433], [3.908, 6.191, 14.593], [0.049, 7.833, 8.227], [10.214, 0.926, 11.018], [2.859, 7.511, 6.826], [7.399, 3.236, 17.512], [9.984, 9.557, 6.227], [7.825, 8.298, 12.205], [9.77, 0.587, 6.719], [8.944, 3.656, 22.613], [1.951, 8.906, 22.62], [7.194, 10.32, 23.099], [3.694, 1.26, 24.628], [0.9, 1.721, 15.996], [3.79, 9.797, 19.002], [2.176, 1.763, 20.528], [5.446, 2.407, 24.201], [1.67, 3.292, 19.324], [1.214, 5.752, 15.046], [3.699, 8.952, 24.579], [1.455, 10.331, 15.831], [0.08, 8.147, 20.898], [1.947, 6.185, 22.811], [7.197, 6.511, 24.623], [9.25, 7.579, 15.872], [7.196, 5.07, 23.097], [1.946, 3.657, 22.616], [2.446, 0.87, 18.726], [5.449, 3.654, 22.614], [3.695, 10.319, 23.102], [9.363, 3.237, 19.615], [8.946, 8.904, 22.617], [8.831, 1.566, 20.595], [0.197, 6.511, 24.625], [5.444, 0.933, 22.813], [7.196, 1.262, 24.623], [6.865, 7.378, 17.267], [0.227, 4.638, 19.087], [7.064, 7.898, 20.462], [8.945, 2.408, 24.198], [3.697, 3.702, 24.573], [7.036, 2.721, 20.357], [1.948, 7.656, 24.203], [1.946, 0.934, 22.812], [0.195, 1.262, 24.626], [3.698, 6.509, 24.624], [2.255, 7.81, 16.178], [10.491, 4.909, 17.106], [3.7, 0.261, 21.012], [0.196, 10.321, 23.101], [3.696, 5.07, 23.097], [8.848, 7.065, 20.573], [3.118, 10.244, 14.733], [5.492, 1.543, 20.764], [7.454, 4.314, 19.187], [7.221, 5.401, 21.026], [5.357, 0.668, 18.997], [4.711, 7.979, 19.289], [5.447, 7.657, 24.199], [1.946, 2.407, 24.201], [0.195, 8.952, 24.576], [5.5, 6.552, 20.492], [3.591, 6.034, 21.011], [9.075, 0.409, 19.048], [8.946, 0.931, 22.811], [1.808, 7.07, 20.651], [5.444, 8.905, 22.614], [0.57, 7.037, 16.786], [9.165, 8.285, 18.919], [5.447, 6.182, 22.808], [0.323, 0.695, 20.889], [7.194, 8.953, 24.573], [3.55, 2.938, 11.957], [7.196, 3.704, 24.575], [0.297, 5.55, 20.973], [0.193, 3.704, 24.572], [0.196, 5.072, 23.098], [8.947, 7.657, 24.202], [8.947, 6.184, 22.811], [1.299, 6.484, 18.732], [0.146, 9.56, 19.31], [2.505, 2.517, 9.635], [5.596, 5.249, 18.921], [5.392, 2.214, 16.134], [5.315, 10.462, 15.171], [4.519, 6.988, 17.033], [1.036, 2.572, 12.761], [6.879, 8.527, 15.016], [6.042, 5.817, 12.802], [2.339, 8.018, 13.457], [3.815, 2.954, 17.885], [7.201, 9.465, 18.51], [8.869, 5.726, 19.063], [10.356, 3.538, 15.331], [8.66, 9.539, 13.962], [0.573, 9.282, 17.373], [7.212, 0.278, 21.03], [7.344, 0.596, 16.541], [4.457, 9.431, 17.136], [2.134, 8.836, 19.68]]}, "structure_after_r2SCAN": {"cell_angstrom": [10.5, 10.5, 30.0], "elements": "O O O O O O Si O Si Si Si O O O O O Si Si Si O O O O O O Si Si Si O O O Si O O O O Si O O O O Si O O O O Si Si O O Si Si O O Si O O O O O Si Si Si Si O O O Si O O O Si O O Hf O O Hf Hf Hf O O O Hf O O O O Hf O O O Hf O O Hf O O O O Hf O Hf O O Hf O O O O O O Hf Hf Hf O Hf Hf O O O Hf Hf O Hf O O O Hf O Hf O O O O O O O O Hf Hf O O Hf O O O La La O O Ba Ba La La O La La O O O O O", "tags": "0100011001001011101011011001110111101000011011110111000011000001101010102222111211211221221221212221112212222111221111111222111212112121212222111111111111111111111", "positions_angstrom": [[2.609, 7.785, 8.41], [7.112, 1.199, 13.372], [5.663, 5.964, 8.627], [4.306, 8.141, 6.462], [8.296, 1.01, 6.298], [6.586, 6.517, 15.292], [10.41, 2.449, 11.689], [8.242, 5.737, 7.622], [5.286, 4.387, 8.561], [6.82, 2.647, 16.197], [10.488, 8.053, 6.576], [6.395, 3.799, 7.551], [3.782, 3.344, 19.971], [2.153, 3.563, 5.842], [5.108, 3.653, 9.977], [1.195, 9.717, 9.648], [2.428, 3.643, 12.732], [8.825, 5.439, 6.135], [1.278, 8.134, 9.252], [3.838, 4.085, 7.899], [4.713, 1.107, 10.296], [3.808, 6.633, 11.19], [0.274, 1.742, 6.132], [9.227, 2.691, 12.764], [7.913, 3.123, 14.975], [6.728, 1.001, 6.628], [0.624, 3.317, 6.376], [7.612, 2.74, 13.34], [7.634, 7.183, 9.885], [9.218, 9.288, 10.14], [6.477, 1.127, 8.256], [5.73, 0.212, 9.397], [3.086, 5.265, 16.501], [6.721, 9.821, 10.306], [2.674, 4.008, 14.285], [6.797, 8.0, 7.646], [1.35, 3.704, 9.375], [1.538, 8.068, 6.058], [9.853, 0.628, 8.326], [2.889, 5.972, 6.386], [6.051, 10.086, 6.205], [2.42, 6.029, 10.823], [0.132, 3.468, 10.446], [4.785, 4.361, 5.482], [6.822, 3.854, 12.566], [2.062, 5.143, 9.505], [2.645, 5.555, 14.953], [10.238, 10.451, 9.749], [9.567, 6.902, 5.838], [1.925, 5.019, 12.037], [7.299, 7.822, 15.745], [7.823, 8.641, 10.645], [9.976, 4.324, 5.806], [4.895, 9.647, 8.526], [7.15, 6.618, 8.439], [6.222, 2.207, 5.645], [0.377, 9.835, 14.341], [1.297, 7.274, 10.634], [7.487, 4.775, 5.372], [0.604, 3.731, 7.93], [3.409, 4.463, 6.365], [5.507, 8.925, 7.208], [6.265, 3.812, 5.931], [4.001, 2.555, 10.466], [3.732, 6.528, 14.309], [0.049, 7.833, 8.227], [10.263, 0.976, 11.018], [2.859, 7.511, 6.826], [6.986, 3.692, 17.401], [9.984, 9.557, 6.227], [7.855, 8.35, 12.198], [9.77, 0.587, 6.719], [8.755, 4.31, 22.412], [1.762, 9.561, 22.419], [7.005, 10.974, 22.898], [3.505, 1.915, 24.426], [1.234, 1.904, 15.878], [3.529, 10.362, 18.803], [1.95, 2.34, 20.386], [5.257, 3.062, 24.0], [1.437, 3.82, 19.118], [1.073, 5.976, 14.815], [3.51, 9.606, 24.377], [1.726, 10.437, 15.718], [-0.091, 8.705, 20.705], [1.758, 6.839, 22.61], [7.008, 7.165, 24.422], [8.95, 7.896, 15.66], [7.007, 5.724, 22.896], [1.758, 4.311, 22.415], [2.063, 1.336, 18.664], [5.26, 4.308, 22.413], [3.506, 10.974, 22.901], [9.126, 3.804, 19.388], [8.757, 9.559, 22.416], [8.66, 2.146, 20.394], [0.008, 7.165, 24.424], [5.256, 1.587, 22.612], [7.007, 1.916, 24.422], [6.636, 8.264, 17.152], [0.018, 5.165, 18.893], [6.89, 8.499, 20.351], [8.756, 3.062, 23.997], [3.508, 4.357, 24.371], [6.836, 3.324, 20.208], [1.759, 8.31, 24.002], [1.757, 1.589, 22.611], [0.006, 1.917, 24.424], [3.509, 7.163, 24.422], [2.106, 8.108, 15.91], [10.347, 5.278, 16.896], [3.511, 0.874, 20.828], [0.007, 10.976, 22.9], [3.507, 5.724, 22.896], [8.668, 7.634, 20.35], [3.117, 10.371, 14.191], [5.274, 2.149, 20.543], [7.233, 4.895, 18.993], [7.021, 6.0, 20.804], [5.078, 1.285, 18.742], [4.589, 8.639, 18.973], [5.258, 8.311, 23.998], [1.757, 3.062, 24.0], [0.006, 9.607, 24.375], [5.323, 7.199, 20.245], [3.424, 6.682, 20.797], [8.982, 1.021, 18.833], [8.757, 1.586, 22.609], [1.599, 7.587, 20.43], [5.255, 9.559, 22.413], [0.384, 7.41, 16.542], [8.962, 8.891, 18.772], [5.258, 6.836, 22.607], [0.111, 1.273, 20.763], [7.005, 9.608, 24.372], [3.7, 2.929, 12.023], [7.007, 4.358, 24.374], [0.077, 6.109, 20.771], [0.004, 4.358, 24.371], [0.007, 5.726, 22.897], [8.758, 8.311, 24.001], [8.758, 6.838, 22.61], [1.079, 6.984, 18.493], [0.005, 10.094, 19.078], [2.528, 2.588, 9.708], [5.444, 5.941, 18.663], [5.236, 2.676, 15.756], [5.185, 10.937, 14.821], [4.429, 7.385, 16.771], [1.193, 2.579, 12.693], [6.729, 9.046, 14.736], [5.966, 6.183, 12.798], [2.168, 8.3, 13.118], [3.604, 3.279, 17.601], [7.025, 10.139, 18.471], [8.668, 6.296, 18.811], [10.496, 3.648, 15.297], [8.69, 9.858, 13.81], [0.45, 9.582, 17.178], [7.02, 0.889, 20.801], [7.122, 1.071, 16.43], [3.608, 10.235, 16.817], [1.97, 9.322, 19.508]]}, "run_times": ["melt and quench of 2 cells with the learned potential PET-MAD, 64 runs (163 atoms): 2,052 to 6,384 s each on 4 vCPUs (AMD EPYC, Intel Xeon).", "r²SCAN relaxation, 128 runs (163 atoms): 150 to 1,364 s each on 16 vCPUs (AMD EPYC, Intel Xeon).", "HSE06 single point, 4 runs (163 atoms): 572 to 714 s each on 16 vCPUs (AMD EPYC)."]}